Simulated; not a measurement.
{"series": "Core levels after adsorption of EtOH on α-cristobalite SiO₂(101)", "what_changes": "how the surface is ended", "about": "These values are gathered from the members' own records, and the series may have further members that aren't given here. A pair of members is compared in the methods that have both. The methods disagree on it if two put it in opposite orders, each by more than any stated margin, and it's otherwise too close to tell if one is within that margin. Signs are counted likewise. A percentage is null where the mean size is within the margin. Agreement between methods doesn't show that they're right.", "quantities": [{"quantity": "O 1s binding energy from the clean face's vacuum level, in eV", "methods_and_checks": ["Plane-wave PAW DFT in VASP 6.6.1, as the difference of total energies with and without a core hole, corrected on a surface for the hole's periodic images. Each functional takes the same structure, which r²SCAN+rVV10 in our DFT code relaxed, mostly from a learned potential's proposal. Each element's binding energies are tied to one measured line, so the functionals' agreement on their size shows little, and it's their changes between members that test them. The runs have a frozen core, and on our test molecules r²SCAN's 2p shifts of Al, Si, P and S were on average 6 to 7% larger than all-electron PySCF's, by up to 0.6 eV, and some metals' were off by as large a share or more. A small shift whose initial- and final-state parts nearly cancel can be off by a larger one. A member with unlike atoms of an element gives the sort that its note names. Unless the quantity names an element, that atom can be of another element from one member to the next, as the one that binds comes first. Outside metals each face has its own zero, its vacuum level, so a change of binding energy between faces includes that of their potentials, and spectra wouldn't show it as it stands. Members can differ in their site and coverage, and their own records have the known errors."], "members": [{"member": "α-cristobalite SiO₂(101) with 4.9 single silanols per nm²", "note": "1s of O in EtOH (which has no bond to the surface), bonded to H and C; its sort is unchecked against measurements", "r²SCAN": 538.91, "HSE06": 538.92, "PBEsol": 538.97}, {"member": "α-cristobalite SiO₂(101) with 2.4 OSiMe₃ and 2.4 OH per nm²", "note": "1s of O in EtOH (which has no bond to the surface), bonded to H and C; its sort is unchecked against measurements", "r²SCAN": 537.55, "HSE06": 537.52, "PBEsol": 537.57}], "agreement": {"margin": 0.1, "all methods": {"on_each_member's_sign": {"agree": 2, "disagree": 0}, "on_each_pair's_order": {"agree": 1, "disagree": 0}}, "HSE06 against r²SCAN": {"on_each_member's_sign": {"agree": 2, "disagree": 0}, "on_each_pair's_order": {"agree": 1, "disagree": 0}, "mean_difference": -0.01, "mean_absolute_difference_as_percent_of_the_mean_size": 0.0, "mean_absolute_difference_in_changes_between_members_as_percent_of_their_mean_size": 2.9}, "PBEsol against r²SCAN": {"on_each_member's_sign": {"agree": 2, "disagree": 0}, "on_each_pair's_order": {"agree": 1, "disagree": 0}, "mean_difference": 0.04, "mean_absolute_difference_as_percent_of_the_mean_size": 0.0, "mean_absolute_difference_in_changes_between_members_as_percent_of_their_mean_size": 2.9}}}, {"quantity": "shift from free EtOH's O bonded to H and C, in eV", "methods_and_checks": ["Plane-wave PAW DFT in VASP 6.6.1, as the difference of total energies with and without a core hole, corrected on a surface for the hole's periodic images. Each functional takes the same structure, which r²SCAN+rVV10 in our DFT code relaxed, mostly from a learned potential's proposal. Each element's binding energies are tied to one measured line, so the functionals' agreement on their size shows little, and it's their changes between members that test them. The runs have a frozen core, and on our test molecules r²SCAN's 2p shifts of Al, Si, P and S were on average 6 to 7% larger than all-electron PySCF's, by up to 0.6 eV, and some metals' were off by as large a share or more. A small shift whose initial- and final-state parts nearly cancel can be off by a larger one. A member with unlike atoms of an element gives the sort that its note names. Unless the quantity names an element, that atom can be of another element from one member to the next, as the one that binds comes first. Outside metals each face has its own zero, its vacuum level, so a change of binding energy between faces includes that of their potentials, and spectra wouldn't show it as it stands. Members can differ in their site and coverage, and their own records have the known errors."], "members": [{"member": "α-cristobalite SiO₂(101) with 4.9 single silanols per nm²", "note": "1s of O in EtOH (which has no bond to the surface), bonded to H and C; counted from free EtOH's O bonded to H and C; its sort is unchecked against measurements", "r²SCAN": 0.15, "HSE06": 0.16, "PBEsol": 0.14}, {"member": "α-cristobalite SiO₂(101) with 2.4 OSiMe₃ and 2.4 OH per nm²", "note": "1s of O in EtOH (which has no bond to the surface), bonded to H and C; counted from free EtOH's O bonded to H and C; its sort is unchecked against measurements", "r²SCAN": -1.22, "HSE06": -1.24, "PBEsol": -1.26}], "agreement": {"margin": 0.1, "all methods": {"on_each_member's_sign": {"agree": 2, "disagree": 0}, "on_each_pair's_order": {"agree": 1, "disagree": 0}}, "HSE06 against r²SCAN": {"on_each_member's_sign": {"agree": 2, "disagree": 0}, "on_each_pair's_order": {"agree": 1, "disagree": 0}, "mean_difference": -0.005, "mean_absolute_difference_as_percent_of_the_mean_size": 2.2, "mean_absolute_difference_in_changes_between_members_as_percent_of_their_mean_size": 2.2}, "PBEsol against r²SCAN": {"on_each_member's_sign": {"agree": 2, "disagree": 0}, "on_each_pair's_order": {"agree": 1, "disagree": 0}, "mean_difference": -0.025, "mean_absolute_difference_as_percent_of_the_mean_size": 3.6, "mean_absolute_difference_in_changes_between_members_as_percent_of_their_mean_size": 2.2}}}, {"quantity": "C 1s binding energy from the clean face's vacuum level, in eV", "methods_and_checks": ["Plane-wave PAW DFT in VASP 6.6.1, as the difference of total energies with and without a core hole, corrected on a surface for the hole's periodic images. Each functional takes the same structure, which r²SCAN+rVV10 in our DFT code relaxed, mostly from a learned potential's proposal. Each element's binding energies are tied to one measured line, so the functionals' agreement on their size shows little, and it's their changes between members that test them. The runs have a frozen core, and on our test molecules r²SCAN's 2p shifts of Al, Si, P and S were on average 6 to 7% larger than all-electron PySCF's, by up to 0.6 eV, and some metals' were off by as large a share or more. A small shift whose initial- and final-state parts nearly cancel can be off by a larger one. A member with unlike atoms of an element gives the sort that its note names. Unless the quantity names an element, that atom can be of another element from one member to the next, as the one that binds comes first. Outside metals each face has its own zero, its vacuum level, so a change of binding energy between faces includes that of their potentials, and spectra wouldn't show it as it stands. Members can differ in their site and coverage, and their own records have the known errors."], "members": [{"member": "α-cristobalite SiO₂(101) with 4.9 single silanols per nm²", "note": "1s of C in EtOH (which has no bond to the surface), bonded to 2 H, O and C; its sort is unchecked against measurements", "r²SCAN": 292.6, "HSE06": 292.64, "PBEsol": 292.57}, {"member": "α-cristobalite SiO₂(101) with 2.4 OSiMe₃ and 2.4 OH per nm²", "note": "1s of C in EtOH (which has no bond to the surface), bonded to 2 H, O and C; its sort is unchecked against measurements", "r²SCAN": 291.24, "HSE06": 291.27, "PBEsol": 291.19}], "agreement": {"margin": 0.1, "all methods": {"on_each_member's_sign": {"agree": 2, "disagree": 0}, "on_each_pair's_order": {"agree": 1, "disagree": 0}}, "HSE06 against r²SCAN": {"on_each_member's_sign": {"agree": 2, "disagree": 0}, "on_each_pair's_order": {"agree": 1, "disagree": 0}, "mean_difference": 0.035, "mean_absolute_difference_as_percent_of_the_mean_size": 0.0, "mean_absolute_difference_in_changes_between_members_as_percent_of_their_mean_size": 0.7}, "PBEsol against r²SCAN": {"on_each_member's_sign": {"agree": 2, "disagree": 0}, "on_each_pair's_order": {"agree": 1, "disagree": 0}, "mean_difference": -0.04, "mean_absolute_difference_as_percent_of_the_mean_size": 0.0, "mean_absolute_difference_in_changes_between_members_as_percent_of_their_mean_size": 1.5}}}, {"quantity": "shift from free EtOH's C bonded to 2 H, O and C, in eV", "methods_and_checks": ["Plane-wave PAW DFT in VASP 6.6.1, as the difference of total energies with and without a core hole, corrected on a surface for the hole's periodic images. Each functional takes the same structure, which r²SCAN+rVV10 in our DFT code relaxed, mostly from a learned potential's proposal. Each element's binding energies are tied to one measured line, so the functionals' agreement on their size shows little, and it's their changes between members that test them. The runs have a frozen core, and on our test molecules r²SCAN's 2p shifts of Al, Si, P and S were on average 6 to 7% larger than all-electron PySCF's, by up to 0.6 eV, and some metals' were off by as large a share or more. A small shift whose initial- and final-state parts nearly cancel can be off by a larger one. A member with unlike atoms of an element gives the sort that its note names. Unless the quantity names an element, that atom can be of another element from one member to the next, as the one that binds comes first. Outside metals each face has its own zero, its vacuum level, so a change of binding energy between faces includes that of their potentials, and spectra wouldn't show it as it stands. Members can differ in their site and coverage, and their own records have the known errors."], "members": [{"member": "α-cristobalite SiO₂(101) with 4.9 single silanols per nm²", "note": "1s of C in EtOH (which has no bond to the surface), bonded to 2 H, O and C; counted from free EtOH's C bonded to 2 H, O and C; its sort is unchecked against measurements", "r²SCAN": 0.26, "HSE06": 0.26, "PBEsol": 0.22}, {"member": "α-cristobalite SiO₂(101) with 2.4 OSiMe₃ and 2.4 OH per nm²", "note": "1s of C in EtOH (which has no bond to the surface), bonded to 2 H, O and C; counted from free EtOH's C bonded to 2 H, O and C; its sort is unchecked against measurements", "r²SCAN": -1.1, "HSE06": -1.11, "PBEsol": -1.17}], "agreement": {"margin": 0.1, "all methods": {"on_each_member's_sign": {"agree": 2, "disagree": 0}, "on_each_pair's_order": {"agree": 1, "disagree": 0}}, "HSE06 against r²SCAN": {"on_each_member's_sign": {"agree": 2, "disagree": 0}, "on_each_pair's_order": {"agree": 1, "disagree": 0}, "mean_difference": -0.005, "mean_absolute_difference_as_percent_of_the_mean_size": 0.7, "mean_absolute_difference_in_changes_between_members_as_percent_of_their_mean_size": 0.7}, "PBEsol against r²SCAN": {"on_each_member's_sign": {"agree": 2, "disagree": 0}, "on_each_pair's_order": {"agree": 1, "disagree": 0}, "mean_difference": -0.055, "mean_absolute_difference_as_percent_of_the_mean_size": 8.1, "mean_absolute_difference_in_changes_between_members_as_percent_of_their_mean_size": 2.2}}}, {"quantity": "shift from free EtOH's C bonded to 3 H and C, in eV", "methods_and_checks": ["Plane-wave PAW DFT in VASP 6.6.1, as the difference of total energies with and without a core hole, corrected on a surface for the hole's periodic images. Each functional takes the same structure, which r²SCAN+rVV10 in our DFT code relaxed, mostly from a learned potential's proposal. Each element's binding energies are tied to one measured line, so the functionals' agreement on their size shows little, and it's their changes between members that test them. The runs have a frozen core, and on our test molecules r²SCAN's 2p shifts of Al, Si, P and S were on average 6 to 7% larger than all-electron PySCF's, by up to 0.6 eV, and some metals' were off by as large a share or more. A small shift whose initial- and final-state parts nearly cancel can be off by a larger one. A member with unlike atoms of an element gives the sort that its note names. Unless the quantity names an element, that atom can be of another element from one member to the next, as the one that binds comes first. Outside metals each face has its own zero, its vacuum level, so a change of binding energy between faces includes that of their potentials, and spectra wouldn't show it as it stands. Members can differ in their site and coverage, and their own records have the known errors."], "members": [{"member": "α-cristobalite SiO₂(101) with 4.9 single silanols per nm²", "note": "1s of C in EtOH (which has no bond to the surface), bonded to 3 H and C; counted from free EtOH's C bonded to 3 H and C; its sort is unchecked against measurements", "r²SCAN": 0.18, "HSE06": 0.18, "PBEsol": 0.14}, {"member": "α-cristobalite SiO₂(101) with 2.4 OSiMe₃ and 2.4 OH per nm²", "note": "1s of C in EtOH (which has no bond to the surface), bonded to 3 H and C; counted from free EtOH's C bonded to 3 H and C; its sort is unchecked against measurements", "r²SCAN": -0.9, "HSE06": -0.9, "PBEsol": -0.96}], "agreement": {"margin": 0.1, "all methods": {"on_each_member's_sign": {"agree": 2, "disagree": 0}, "on_each_pair's_order": {"agree": 1, "disagree": 0}}, "HSE06 against r²SCAN": {"on_each_member's_sign": {"agree": 2, "disagree": 0}, "on_each_pair's_order": {"agree": 1, "disagree": 0}, "mean_difference": 0.0, "mean_absolute_difference_as_percent_of_the_mean_size": 0.0, "mean_absolute_difference_in_changes_between_members_as_percent_of_their_mean_size": 0.0}, "PBEsol against r²SCAN": {"on_each_member's_sign": {"agree": 2, "disagree": 0}, "on_each_pair's_order": {"agree": 1, "disagree": 0}, "mean_difference": -0.05, "mean_absolute_difference_as_percent_of_the_mean_size": 9.3, "mean_absolute_difference_in_changes_between_members_as_percent_of_their_mean_size": 1.9}}}]}